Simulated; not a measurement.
{"formula": "Hf6PtBi2", "space_group": "P-62m", "property": "relaxed structure and formation energy", "method": {"name": "r²SCAN", "program": "our DFT code", "known_error": "On compounds other than oxides and halides in our tests, it missed measured formation enthalpies by 0.06 eV per atom and volumes by 1.6% on average. Its competing phases and elements may have used any of our builds. Put on one zero, their energies agreed within 0.13 meV per atom in nine of ten, but about one magnetic run in fifty ended in another state."}, "notes": ["A learned potential took the relaxation's first steps, and DFT finished it. No distortion of lower symmetry was looked for, except any that an order of spins or orbitals brings, so the crystal may be unstable against one.", "The values with spin–orbit coupling rest on a further run, with no atom moved. All the others leave it out. In our tests on six compounds, our DFT code and VASP differed by 0.01 eV per atom on average in the coupling's effect on the formation energy.", "The hull is built from a list of measured and predicted phases of these elements, in the same method. Most of those were relaxed by a learned potential and then loosely by DFT, which in a few left the potential's cell as it was.", "In our tests the cohesive energies of 22 transition metals missed by 0.4 eV per atom on average, and a compound carries its elements' errors in proportion.", "Without spin–orbit coupling, which lowers free atoms of Tl, Pb, Bi and Po, the cohesive energy is too high.", "The states at the Fermi level are averaged over about 0.1 eV.", "A label such as Hf1 counts that element's sites, in the structure's order.", "The formation energy is relative to hcp Hf, fcc Pt and rhombohedral Bi.", "Our list of phases has no other structure of this formula, so none was compared."], "values": {"formation_energy_eV_per_atom": -0.446, "energy_above_hull_meV_per_atom": 0, "cohesive_energy_eV_per_atom": 5.83, "band_gap_eV": 0.0, "states_at_fermi_level_per_eV_per_atom": 0.5, "unenhanced_sommerfeld_coefficient_mJ_per_K2_per_mol_of_atoms": 1.18, "density_g_per_cm3": 14.15, "volume_Å3_per_atom": 21.95, "magnetic_order": "none", "formation_energy_with_spin_orbit_eV_per_atom": -0.431, "band_gap_with_spin_orbit_eV": 0.0, "states_at_fermi_level_with_spin_orbit_per_eV_per_atom": 0.51, "dimensions_of_bonding": 3, "is_polar": false, "nearest_neighbours_Å": {"Hf–Pt": 2.68, "Hf–Bi": 3.02}, "neighbours": {"Hf1": "4 Bi at 3.04 Å, 1 Pt at 3.12 Å and 8 Hf (4 at 3.29, 2 at 3.36 and 2 at 3.68 Å)", "Hf2": "2 Pt at 2.68 Å (87° apart), 2 Bi at 3.02 Å and 10 Hf at 3.29 to 3.68 Å", "Pt": "9 Hf (6 at 2.68 and 3 at 3.12 Å)", "Bi": "9 Hf (3 at 3.02 and 6 at 3.04 Å)"}, "shortest_distances_of_other_pairs_Å": {"Pt–Pt": 3.68, "Bi–Bi": 3.68}, "lowest_mixture_of_other_formulas": [{"formula": "Hf2Bi", "space_group": "C2/m", "share_of_atoms": 0.667, "formation_energy_eV_per_atom": -0.212, "structure_is_from": "the Materials Project"}, {"formula": "Hf2Pt", "space_group": "Fd-3m", "share_of_atoms": 0.333, "formation_energy_eV_per_atom": -0.846, "structure_is_by_analogy": true}], "energy_above_that_mixture_meV_per_atom": -22}, "structure": {"cell": {"a": 7.87, "c": 3.684}, "sites": [["Hf", "3f", 0.3962, 0, 0], ["Hf", "3g", 0.7528, 0, 0.5], ["Pt", "1a", 0, 0, 0], ["Bi", "2d", "1/3", "2/3", 0.5]], "relaxed_in": "r²SCAN", "before_relaxation": {"source": "a calculated one from the Open Quantum Materials Database", "space_group": "P-62m", "cell": {"a": 7.906, "c": 3.681}, "sites": [["Hf", "3f", 0.3942, 0, 0], ["Hf", "3g", 0.7523, 0, 0.5], ["Pt", "1a", 0, 0, 0], ["Bi", "2d", "1/3", "2/3", 0.5]]}}, "notes_on_the_results": {"notes": ["The relaxed crystal is itself among the listed phases, one built by analogy with a form of Hf₆NiBi₂.", "No lower state came from starting with parallel spins."]}, "run_times": {"relaxation_and_ground_state": ["The learned potential PET-MAD, first guess at the structure, which DFT may not use (9 atoms): 16 s on 4 vCPUs (AMD EPYC).", "Our DFT code, r²SCAN single point, 5 runs (9 atoms): from 15 s (250 k-points, light settings) to 35 s (250 k-points, spin-polarised, light settings) on 4 vCPUs (AMD EPYC), summing to 2.1 min.", "Our DFT code, r²SCAN relaxation (9 atoms, 250 k-points, 6 steps): 32 s on 4 vCPUs (AMD EPYC).", "Our DFT code, r²SCAN relaxation (9 atoms, 686 k-points, 4 steps): 18 s on 16 vCPUs (AMD EPYC).", "Our DFT code, r²SCAN single point with band energies (9 atoms, 275 k-points, bands at 132 k-points): 18 s on 16 vCPUs (AMD EPYC).", "Our DFT code, r²SCAN single point with density of states (9 atoms, 128 k-points, 1,024-point k-mesh for the density of states): 28 s on 4 vCPUs (AMD EPYC).", "Our DFT code, r²SCAN+SOC single point with density of states (9 atoms, 128 k-points, 1,024-point k-mesh for the density of states): 39 s on 16 vCPUs (AMD EPYC).", "Together these used 33 vCPU-minutes."]}}